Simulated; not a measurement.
{"formula": "La2VZnN", "space_group": "P4/mmm", "property": "plasma frequency and Fermi velocity", "method": {"name": "r²SCAN", "program": "The DFT code and BoltzTraP2 26.3.1", "known_error": "In our tests on 28 metals, its plasma frequencies missed the measured ones by 13% in the median and were mostly too high, most of all in the magnets Fe and FeSn, at 1.7 and 2.6 times the measured."}, "notes": ["BoltzTraP2 interpolated the bands from 252 irreducible k-points. The sums over the Fermi surface are at 300 K, without spin–orbit coupling. The plasma frequency is Drude's, unscreened. All electrons are taken to have one mean free path λ, which isn't calculated. Correlations that make electrons heavier are left out.", "These are the figures of the magnetic order that is given, and can change much with that order.", "The remaining notes are on the crystal's structure and ground state.", "r²SCAN can give a metal moments that are too large, or that the real one lacks, and can choose the wrong order."], "structure": {"cell": {"a": 5.305, "c": 3.859}, "sites": [["La", "2e", 0, 0.5, 0.5], ["V", "1a", 0, 0, 0], ["Zn", "1c", 0.5, 0.5, 0], ["N", "1b", 0, 0, 0.5]], "relaxed_in": "r²SCAN", "starting_structure": "a calculated one from the Alexandria database"}, "values": {"plasma_frequency_eV": 2.93, "rms_fermi_velocity_1e5_m_per_s": 3.8, "resistivity_times_mean_free_path_1e-16_ohm_m2": 23.3, "lowest_plasma_frequency_eV": 2.84, "highest_plasma_frequency_eV": 2.98, "resistivity_times_mean_free_path_along_best_axis_1e-16_ohm_m2": 22.0, "resistivity_times_mean_free_path_along_worst_axis_1e-16_ohm_m2": 26.5}, "ground_state": {"method": "r²SCAN", "program": "dft", "energy_above_hull_meV_per_atom": 30, "magnetic_order": "antiferromagnetic"}, "notes_on_the_results": {"notes": ["The plasma frequency is 2.98 eV in the ab plane and 2.84 along c, with a root mean square of 2.93. On their own k-mesh, these sums have 0.49 states per eV and atom at the Fermi level.", "The resistivity times λ is 22.0 × 10⁻¹⁶ Ω m² in the ab plane and 26.5 along c, with a harmonic mean of 23.3."]}, "run_times": {"this_property": ["r²SCAN single point with band energies, 5 runs (10 atoms, 400 k-points, spin-polarised): from 17 s (bands at 48 k-points) to 35 s (bands at 320 k-points) on 16 vCPUs (AMD EPYC), summing to 2.2 min.", "BoltzTraP2, band interpolation and Boltzmann transport, 3 runs (10 atoms, 12 bands): from 5 s (48 irreducible k-points) to 6 s (252 irreducible k-points) on 4 vCPUs (Intel Xeon), summing to 16 s.", "Together these used 37 vCPU-minutes."]}}